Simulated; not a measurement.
{"material": "amorphous As₂₉Ge₁₀In₉Se₅₂", "nominal_atomic_percent": {"As": 29.0, "Ge": 10.0, "In": 9.0, "Se": 52.0}, "how_its_cells_were_made": "A learned potential (a NEP) cooled 6 melts of about 100 atoms (starting temperature 1200 K) at 0.7 K/ps, under 0.3 GPa, and another, PET-MAD, annealed them. VASP, in r²SCAN+rVV10 without spin, then relaxed each glass's atoms and volume at 0 K. The melts were cooled under a load, which was chosen to bring six trial glasses near their measured densities. So fast a quench leaves more disorder than a real glass has, and the composition may really crystallise or unmix.", "cell": "Number 4 of 6. One cell's values scatter about the glass's.", "atoms_in_the_cell": {"As": 29, "Ge": 10, "In": 9, "Se": 52}, "structure": {"method": "A learned potential's quench, last relaxed in r²SCAN+rVV10 by our DFT code.", "cubic_cell_side_angstrom": 14.19, "positions_angstrom": {"As": [[3.84, 4.04, 9.75], [14.04, 9.88, 3.39], [11.12, 11.77, 8.79], [5.58, 11.74, 13.65], [1.79, 10.06, 10.34], [2.14, 6.66, 11.54], [2.3, 5.83, 13.93], [14.16, 4.0, 12.88], [10.71, 0.67, 9.97], [6.52, 1.14, 3.22], [8.05, 4.23, 2.67], [9.8, 1.55, 2.4], [4.42, 1.72, 4.45], [5.16, 10.01, 1.87], [11.62, 6.32, 12.18], [8.4, 2.33, 4.29], [12.75, 3.66, 5.33], [2.66, 9.44, 13.84], [10.37, 6.76, 1.62], [9.04, 13.16, 9.24], [9.43, 6.65, 13.51], [7.39, 11.89, 11.89], [12.03, 5.12, 0.83], [11.88, 6.9, 5.29], [9.91, 2.12, 8.14], [0.85, 8.69, 12.25], [1.88, 11.13, 2.55], [8.55, 13.58, 1.93], [13.5, 1.59, 12.25]], "Ge": [[1.85, 13.84, 5.17], [3.82, 5.01, 5.96], [0.97, 2.53, 7.55], [7.93, 3.17, 9.18], [7.02, 11.42, 4.09], [9.94, 9.15, 6.93], [13.53, 7.27, 0.31], [7.59, 4.35, 11.45], [1.09, 10.65, 7.01], [10.62, 13.64, 13.33]], "In": [[4.5, 6.29, 2.56], [10.8, 10.02, 12.81], [5.51, 0.87, 11.95], [5.64, 5.85, 8.97], [9.31, 6.86, 9.39], [5.45, 2.23, 8.66], [13.12, 1.66, 1.6], [2.8, 13.14, 9.22], [6.58, 8.3, 5.09]], "Se": [[8.25, 14.06, 12.79], [6.34, 2.91, 1.57], [4.42, 13.86, 13.86], [7.0, 6.68, 11.1], [4.32, 10.28, 12.23], [11.36, 1.78, 13.5], [8.86, 12.85, 4.18], [10.71, 4.92, 10.48], [4.66, 7.12, 6.84], [7.49, 9.69, 2.46], [0.71, 7.92, 2.29], [11.54, 8.37, 10.93], [8.7, 4.38, 13.58], [4.63, 6.32, 0.01], [0.88, 8.95, 5.37], [0.45, 0.49, 14.02], [2.27, 4.69, 7.79], [12.93, 3.14, 7.85], [8.41, 9.2, 8.71], [11.86, 12.27, 11.93], [3.33, 11.23, 7.51], [6.61, 5.71, 3.96], [8.23, 10.0, 13.03], [1.31, 12.26, 11.12], [13.62, 4.13, 2.35], [1.66, 1.31, 9.38], [10.93, 11.24, 6.45], [2.73, 4.95, 3.9], [5.38, 13.94, 9.59], [11.61, 8.89, 0.94], [10.57, 12.48, 1.16], [9.21, 8.15, 4.93], [5.39, 3.44, 12.1], [0.4, 5.19, 10.77], [5.05, 12.14, 2.98], [1.57, 13.55, 2.83], [5.48, 3.17, 6.08], [10.63, 4.84, 5.23], [1.25, 1.97, 5.25], [1.29, 11.35, 0.23], [11.59, 7.55, 7.62], [2.21, 3.46, 13.48], [0.09, 12.68, 6.23], [7.91, 5.12, 7.74], [8.65, 0.28, 7.23], [14.13, 9.68, 8.85], [13.97, 5.74, 5.53], [11.7, 0.77, 3.59], [12.37, 13.82, 8.55], [6.64, 10.69, 6.26], [4.24, 8.65, 3.74], [4.17, 13.93, 5.84]]}}, "density": {"method": "The volume that VASP's r²SCAN+rVV10 gave after the learned potential's quench.", "known_error": "It was about 4% under the measured density in 32 chalcogenide glasses and films.", "g_per_cm3": 4.67}, "thermal_conductivity": {"method": "Calculated by the harmonic theory of Allen and Feldman, in r²SCAN+rVV10 without spin, by our plane-wave PAW DFT code. That relaxed the cell's atoms again at its volume, to 0.003 eV/Å, and found its force constants by perturbation theory, at 300 eV and Γ. They were interpolated to 4×4×4 wavevectors, with the long-ranged forces of the Born charges. A mode's diffusivity sums its couplings to the others by the heat flux, and we gave that sum's delta function a Gaussian's standard deviation of 0.4 meV, which is four spacings of the lower half of the modes. The modes have Bose–Einstein statistics, and the structure is frozen at every temperature. Anharmonicity, the long free paths of sound waves, any electrons' heat and a film's interfaces are left out.", "known_error": "It usually reads low, and it failed its check on changes. For about 35 chalcogenide glasses and films at room temperature, it gave a median of about 0.75 of the measured value, and 0.6 to 1.15 for eight in ten. Most bulk selenides read about 0.7, as did Ge₂Sb₂Te₅, the best-measured film, while one laboratory's films and two Te-rich glasses mostly read high. It followed the changes among bulk Ge–Ga–Se glasses, but among like tellurides it did worse than assuming none. Other temperatures are unchecked, and many such glasses soften or crystallise below 600 K.", "at_300_k_w_per_m_k": 0.154, "along_x_y_and_z_at_300_k_w_per_m_k": [0.135, 0.179, 0.15], "by_temperature_w_per_m_k": {"100 K": 0.139, "150 K": 0.148, "200 K": 0.152, "250 K": 0.153, "300 K": 0.154, "400 K": 0.156, "500 K": 0.156, "600 K": 0.156}}, "dielectric_response": {"method": "Perturbation theory in r²SCAN+rVV10 by our DFT code, on one shifted k-point, with the ions' part from the harmonic modes at Γ. One soft mode can dominate that part in a cell.", "known_error": "These weren't checked against measurements, and defect levels in a quenched cell's gap can inflate them. In 99 chalcogenide cells the electronic constant was a median 6% above that of a method in VASP, and the static one 9%.", "electronic_dielectric_constant": 9.13, "static_dielectric_constant": 14.3, "mean_born_charges_e": {"As": 0.94, "Ge": 2.37, "In": 2.85, "Se": -1.47}}, "run_times": ["r²SCAN+rVV10 relaxation, perturbation theory with a field and Allen–Feldman sums in our DFT code (100 atoms): 1,009 s on 16 vCPUs (AMD EPYC)."]}